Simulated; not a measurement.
{"formula": "Mg3N2", "space_group": "C2/m", "property": "band gap", "method": {"name": "HSE06, without phonons or spin–orbit coupling, but for the values that name the coupling", "program": "dft", "known_error": "In our tests on 150 semiconductors to which it gave 1 to 4 eV, HSE06 missed the measured gap by 0.3 eV on average, and was up to about 1 eV too narrow in ionic ones."}, "notes": ["Coordinates of k are in the reciprocal axes of the conventional cell."], "caution": "The crystal's structure or ground state is in some doubt; see the notes after the results.", "structure": {"cell": {"a": 13.246, "b": 3.284, "c": 8.076, "beta": 100.74}, "sites": [["Mg", "2a", 0, 0, 0], ["Mg", "4i", 0.0353, 0, 0.6647], ["Mg", "4i", 0.2901, 0, 0.3782], ["Mg", "4i", 0.3277, 0, 0.0306], ["Mg", "4i", 0.3771, 0, 0.7188], ["N", "4i", 0.1358, 0, 0.4873], ["N", "4i", 0.1896, 0, 0.1371], ["N", "4i", 0.4677, 0, 0.182]], "relaxed_in": "r²SCAN", "starting_structure": "a calculated one from the Alexandria database"}, "values": {"band_gap_eV": 2.66, "gap_type": "direct", "valence_top_at": "Γ", "conduction_bottom_at": "Γ", "least_direct_gap_eV": 2.66, "band_gap_with_spin_orbit_eV": 2.66}, "measured": ["Measured on Mg3N2 (anti-bixbyite, Ia-3): band gap 2.8 eV.", "Measured on Mg3N2 (Ia-3): band gap 2.8 eV."], "ground_state": {"method": "r²SCAN", "program": "dft", "energy_above_hull_meV_per_atom": 92, "band_gap_eV": 2.14, "magnetic_order": "none"}, "notes_on_the_results": {"notes": ["The valence bands are as high at a point near k = (0, 0.07, 0), to within 0.01 eV.", "Spin–orbit coupling doesn't change the gap in r²SCAN on this structure, and so is taken not to change HSE06's.", "The remaining notes are on the crystal's structure and ground state.", "The crystal lies 92 meV per atom above another structure of this formula, one from the Materials Project in space group Ia-3."]}, "run_times": {"this_property": ["HSE06 single point with band energies (15 atoms, 60 k-points, bands at 5 k-points): 17 s on 16 vCPUs (AMD EPYC).", "r²SCAN+SOC single point with band energies (15 atoms, 60 k-points, with a search for the band edges over many further k-points): 11 s on 16 vCPUs (AMD EPYC).", "Together these used 7.5 vCPU-minutes.", "Of these, the runs added for a study of the band edges with spin–orbit coupling (methods run: r²SCAN+SOC) used 2.9 vCPU-minutes.", "A calculation may also rest on runs that weren't added for it."]}}